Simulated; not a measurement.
{"formula": "Al2Si2O7", "space_group": "C2/m", "property": "point defect", "of": {"defect": "interstitial H"}, "method": {"name": "HSE06 supercell at one k-point, with the atoms held where r²SCAN left them after a search in PBEsol, and corrected for its size", "program": "VASP 6.6.1, with our DFT code for the band gap and the permittivities, and pydefect 0.10.1 for the correction", "known_error": "Hydrogen's levels were 0.09 eV from measured ones on average in eight semiconductors, though in wide gaps it came out deep where a shallow state is also seen."}, "notes": ["Charges from +1 to −1 were calculated, in a supercell of 88 atoms whose images lie 9.7 Å apart. There, at one mean-value k-point, away from Γ, VASP relaxed eleven defect structures with PBEsol, and then, with r²SCAN, the best at each charge that the defect held. A relaxation stops, often at its first step in the second functional, once it is predicted to gain under 4 meV more in the first or 8 meV in the second, and that gain is counted. One that runs out of steps may have up to 50 meV left. The size correction (after Kumagai and Oba) uses a static permittivity of 7.7 to 18.7 by axis.", "Only its likeliest places were calculated, so a lower one may have been missed. Only the nearest neighbours are listed, so longer bonds may be left out.", "The remaining notes are on the crystal's structure and ground state.", "The gap in r²SCAN is typically 20 to 30% too narrow, by our tests."], "caution": "Some of these results are doubtful; see the notes after them.", "values": {"host_band_gap_eV": 7.29, "stable_charges": [1, -1], "transition_levels": [{"charges": "+1/-1", "above_valence_band_eV": 4.96, "below_conduction_band_eV": 2.33}]}, "structure": {"cell": {"a": 6.014, "b": 7.963, "c": 4.63, "beta": 104.07}, "sites": [["Al", "4g", 0, 0.3137, 0], ["Si", "4i", 0.233, 0, 0.4004], ["O", "2c", 0, 0, 0.5], ["O", "4i", 0.413, 0, 0.7333], ["O", "8j", 0.2307, 0.1702, 0.2038]], "relaxed_in": "r²SCAN", "starting_structure": "a calculated one from the Open Quantum Materials Database"}, "ground_state": {"method": "r²SCAN", "program": "our DFT code", "energy_above_hull_meV_per_atom": 81, "magnetic_order": "none"}, "notes_on_the_results": {"notes": ["The perfect crystal gains by a distortion that a defect or a carrier set off in another calculation, so it is probably unstable at 0 K, and these numbers are for the undistorted form.", "VASP then ran HSE06 on four of the defect's structures and on the perfect cell, with the atoms held. Those are the states that were stable in r²SCAN or might become so, and the hybrid hasn't tested any other charge. The valence-band top is the perfect cell's highest level, moved by r²SCAN's step from its k-point to the true top, and the gap of 7.3 eV is HSE06's by our DFT code.", "As the Fermi level rises through the gap, the defect's charge goes from +1 to −1. (+1/−1) lies 4.96 eV above the valence-band top and 2.33 eV below the conduction-band bottom. It takes more than one electron at once (negative U), and there the charge 0 lies 1.64 eV higher.", "Counting from the valence-band top, the study from r²SCAN's energies, in the same gap, has (+1/−1) at 4.92 eV.", "At a charge of +1, it has 1 O at 1.08 Å, and 3 O atoms have moved 0.6 to 0.8 Å off their sites. At a charge of −1, it has 1 Si at 1.47 Å, and one O atom has moved 1.1 Å away from it.", "HSE06 often makes so wide a gap too narrow, by a few tenths of an eV or, in the widest, by over 2 eV, so levels may lie further from one edge or both than is given, and one just inside the true gap may be missed.", "The remaining notes are on the crystal's structure and ground state.", "Another structure of this formula, one from the Materials Project in space group C2/c, lies 73 meV per atom below the crystal."]}, "run_times": {"this_property": ["Our DFT code, r²SCAN single point (11 atoms, 80 k-points): 5 s on 4 vCPUs (AMD EPYC).", "Our DFT code, HSE06 single point with band energies (11 atoms, 48 k-points, bands at 1 k-point): 17 s on 16 vCPUs (AMD EPYC).", "Our DFT code, r²SCAN single point with band energies (11 atoms, 192 k-points, bands at 4 k-points): 8 s on 4 vCPUs (AMD EPYC).", "Our DFT code, r²SCAN DFPT Γ-point phonons, permittivity and Born charges with their ground state (11 atoms, 80 k-points, further k-points of its own for the field's response): 12 s on 16 vCPUs (AMD EPYC).", "pydefect, finite-size charge corrections, 20 runs: 2 to 4 s each on 4 vCPUs, summing to 52 s.", "Its runs, timed or not, include those on the perfect crystal, and the semilocal search for the defect's structures."]}}